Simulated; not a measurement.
{"formula": "Ta6IrSb", "space_group": "Pm-3", "property": "Mössbauer parameters", "of": {"nucleus": "193Ir"}, "method": {"name": "r²SCAN", "program": "dft", "known_error": "In our tests its isomer shifts missed 7 measured ones by 0.12 mm/s on average, of a range of 2.5, but none was in an alloy."}, "notes": ["The parameters are for atoms at rest. They are calculated with harder PAW data than usual. Velocities are for the γ ray of 73 keV.", "The isomer shift is against Ir metal, from the density at the nucleus by a straight line that is fitted to the measured shifts of 7 sites. So few sites make the known error itself unsure, and five of them are complex ions, which we calculated in salts of our own choice.", "The values leave out spin–orbit coupling."], "caution": "The crystal's structure or ground state is in some doubt; see the notes after the results.", "structure": {"cell": {"a": 5.212}, "sites": [["Ta", "6f", 0.246, 0, 0.5], ["Ir", "1a", 0, 0, 0], ["Sb", "1b", 0.5, 0.5, 0.5]], "relaxed_in": "r²SCAN", "starting_structure": "a calculated one from the Open Quantum Materials Database"}, "values": {"sites": {"Ir": {"isomer_shift_mm_per_s": 1.04, "quadrupole_splitting_mm_per_s": 0}}}, "ground_state": {"method": "r²SCAN", "program": "dft", "energy_above_hull_meV_per_atom": 88, "magnetic_order": "none"}, "notes_on_the_results": {"notes": ["By Löwdin's projections, Ir's d orbitals hold 7.75 electrons. These counts move charge from anions to cations, so they compare only between sites with like neighbours, and to about 0.03 electron.", "The remaining notes are on the crystal's structure and ground state.", "Spin–orbit coupling takes the ground state's density of states at the Fermi level from 0.74 to 0.33 per eV per atom. So large a change may come from a sharp peak, and is then unreliable."]}, "run_times": {"this_property": ["r²SCAN single point with electric field gradients (8 atoms, 2,662 k-points, 800 eV cutoff): 30 s on 16 vCPUs (AMD EPYC).", "r²SCAN single point with electric field gradients (8 atoms, 1,372 k-points, 800 eV cutoff): 1.9 min on 4 vCPUs (Intel Xeon).", "r²SCAN single point (8 atoms, 686 k-points): 18 s on 4 vCPUs (Intel Xeon).", "Together these used 17 vCPU-minutes."]}}